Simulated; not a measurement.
{"fragment": "SiCl2SiCl3", "formula": "Si2Cl5", "face": "tetragonal WSi₂(112)", "about": "Part of a network of reactions for the thermal atomic layer deposition of WSi2 on itself. The slab was cut from the crystal at rev-vdW-DF2's lattice (a = 3.226, c = 7.858 Å), and is 8.4 Å thick, with its lowest 57% of atoms held and Si outermost. In rev-vdW-DF2 it had the lowest surface energy of 19 endings of 9 low-index faces that aren't polar, each in its smallest cell, at chemical potentials midway between those of the film's equilibria with its two neighbouring solids. In rev-vdW-DF2's tests of this slab with Cl, CO and an adatom, a finer k-mesh than the energies' moved an energy of adsorption by up to 0.005 eV (0.3%), a wider cell (where the site was the same) by 0.04 eV (2.4%), and more held layers by 0.09 eV (5.5%), where the percentages are of those energies' mean size. Its outer atoms shift off their symmetric places, in patterns that lie within 0.02 eV a cell of one another. The film is taken to be this form of the crystal, though it may grow in another, or be amorphous.", "method": "Plane-wave PAW DFT. rev-vdW-DF2 made the structures and vibrations, from starts that learned potentials proposed, and r²SCAN+rVV10, optB88-vdW and RPBE are single points on those structures. optB88-vdW is close kin to rev-vdW-DF2, so their agreement shows little, and RPBE has no dispersion, so it binds large fragments too weakly. A star marks what is adsorbed. Each fragment is alone in its cell on a clean face, where a film that grows is crowded and rough. Energies are electronic, with no zero-point energy unless they say so. The slab is W24Si60, with its lowest 48 atoms held, in a cell of 1.24 nm² by 27.5 Å, with a dipole correction. Its k-mesh is 2×2 shifted for structures and 3×3 for energies, which are extrapolated from a Gaussian smearing of 0.2 eV. Each energy had a search for lower electronic states. rev-vdW-DF2's also tested for a magnet, and the other methods have spin only where it found one. Free molecules and solids were relaxed in rev-vdW-DF2 too, in cells and meshes of their own, and each method has one cutoff for them and the slab. Atoms count as bonded within 1.22 times the sum of their covalent radii plus 0.1 Å, and hollows of different stacking aren't told apart. Wavenumbers are with the slab held still, so by the reduced mass the stretch of a bond to one of its atoms is too low, by up to about half where that atom is much the lighter.", "search": "The learned potential PET-MAD relaxed 112 starts, which were made by docking it at random sites. It then tried 96 changes to the lowest. Another learned potential relaxed 144 more starts. DFT relaxed 5 of the proposed structures.", "known_errors": ["Against 9 binding energies of H, O and small molecules on Ru, Rh and Ir, derived from measurements, the mean absolute error was 0.33 eV (29% of the mean size) in rev-vdW-DF2, 0.49 (43%) in r²SCAN+rVV10, 0.33 (29%) in optB88-vdW and 0.29 (25%) in RPBE. In rev-vdW-DF2, all of them were too strong. RPBE's error is mostly that of NH₃ and two alkanes, which it binds too weakly or not at all. In rev-vdW-DF2, 7 differences between them of over 0.2 eV (0.61 on average) were 25% off, and 100% had the right sign. So rev-vdW-DF2 missed our pass mark (0.2 eV and 25%, with differences under 50% off and 85% right in sign). Trends between faces are barely tested. No measured case had a halogen, a precursor or a large ligand, or was on Mo or a compound.", "A random 75 early fragments were searched again, about three times as hard and from another seed. In rev-vdW-DF2 that found a state over 0.1 eV lower (3% of a mean formation energy) in 6 of them, by at most 0.8 eV. The larger ones among them had had about 50 to 65 starts on PET-MAD, where later ones have 112."], "first_starts_that_became_something_else_on_PET-MAD": {"SiCl3SiCl* + Cl*": 29, "SiCl2SiCl2* + Cl*": 10, "SiCl2SiCl* + 2 Cl*": 1, "SiCl3Si* + 2 Cl*": 1}, "formation_energy_eV": {"reaction": "5 HCl(g) + 2 SiH4(g) → SiCl2SiCl3* + 6.5 H2(g)", "rev-vdW-DF2": -5.38, "r²SCAN+rVV10": -5.57, "optB88-vdW": -5.63, "RPBE": -3.78, "range": "1.85 eV, 36% of their mean size (0.25 eV without RPBE)", "signs": "agree"}, "in_rev-vdW-DF2": {"bonded": "Si to 1 Si", "bonds_to_the_slab_Å": {"Si2–Si(s)": [2.34]}, "own_bonds_Å": {"Cl1–Si2": 2.08, "Si2–Cl3": 2.08, "Si2–Si4": 2.35, "Si4–Cl5": 2.07, "Si4–Cl6": 2.05, "Si4–Cl7": 2.07}, "bader_charge_e": -0.27, "bader_charges_e": {"Cl1": -0.73, "Si2": 1.37, "Cl3": -0.73, "Si4": 2.01, "Cl5": -0.74, "Cl6": -0.72, "Cl7": -0.74}, "work_function_eV": {"clean": 4.63, "with_it": 5.0}, "largest_move_of_a_slab_atom_Å": 0.06, "wavenumbers_cm-1": "11 19 21 41 42 58 84 88 97 115 135 168 185 203 268 374 477 526 539 544 573", "poses_and_their_eV_above_it_on_the_structures_mesh": [["Si to 1 Si", 0.0], ["Si to 1 Si", 0.03]], "structure_Å": "Cl1 0.00 0.00 2.98; Si2 0.61 -1.90 2.39; Cl3 2.54 -2.23 3.08; Si4 -0.77 -3.42 3.53; Cl5 -2.75 -3.06 3.03; Cl6 -0.59 -3.29 5.57; Cl7 -0.28 -5.34 2.94; Si(s) 0.61 -2.04 0.05"}, "doubts": ["Some of these results are doubtful; see the notes after them."], "notes_on_the_results": {"doubts": ["In DFT 1 of its 5 starts didn't stay whole, and the lowest of those became SiCl3SiCl* + Cl*, so this minimum may be a high and short-lived one, whose energy is no guide to how strongly the face binds it."]}, "run_times": ["a search for a fragment's poses with the learned potential PET-MAD (91 atoms): 451 s on 16 vCPUs (AMD EPYC).", "relaxations with a learned potential, and not DFT (91 atoms): 21 s on one shared H100.", "rev-vdW-DF2 relaxation of a slab, 6 runs (84 to 91 atoms): 26 to 194 s each on 16 vCPUs (AMD EPYC).", "rev-vdW-DF2 single point on a slab, with a search for lower electronic states, 3 runs (84 to 91 atoms): 15 to 298 s each on 16 vCPUs (AMD EPYC).", "r²SCAN+rVV10 single point on a slab, with a search for lower electronic states, 2 runs (84 to 91 atoms): 90 to 139 s each on 16 vCPUs (AMD EPYC).", "optB88-vdW single point on a slab, with a search for lower electronic states, 2 runs (84 to 91 atoms): 30 to 44 s each on 16 vCPUs (AMD EPYC).", "RPBE single point on a slab, with a search for lower electronic states, 2 runs (84 to 91 atoms): 39 to 51 s each on 16 vCPUs (AMD EPYC, Intel Xeon).", "rev-vdW-DF2 force constants of an adsorbate by finite differences in the DFT code, 2 runs (91 atoms): 248 to 434 s each on 16 vCPUs (AMD EPYC)."]}